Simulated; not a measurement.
{"formula": "Sr2Nb2O7", "space_group": "Cmc2_1", "property": "relaxed structure and ground state", "method": {"name": "PBE0", "program": "dft", "in_general": "The crystal is relaxed with density functional theory in a plane-wave PAW code, using PBE0, a hybrid functional with a quarter of exact exchange, with spin. DFT starts from a learned potential's guess (PET-MAD or PET-OMat) where that lies near the starting structure, and from the starting structure too where the guess goes far. A few collinear magnetic orders are tried wherever a moment survives, and the relaxation keeps the starting symmetry unless such an order lowers it. All this is at 0 K, for perfectly ordered crystals, without zero-point energy, spin–orbit coupling, a Hubbard U or long-range dispersion forces. Here r²SCAN relaxes each crystal first and searches its magnetic orders. PBE0 then relaxes it again on a coarser k-mesh, and its energy is corrected to the usual mesh by the change that r²SCAN shows between the two. In HSE06, where we tested it, that leaves an error of about 2 meV per atom in an insulator, and up to 20 in a metal. Where both functionals give a crystal no moments and a gap of over 0.15 eV, and r²SCAN shows that the coarser mesh displaces its structure, that is corrected in the same way."}, "structure": {"cell": {"a": 3.942, "b": 27.013, "c": 5.726}, "sites": [["Sr", "4a", 0, 0.0513, 0], ["Sr", "4a", 0, 0.2098, 0.4414], ["Nb", "4a", 0, 0.3393, 0.4719], ["Nb", "4a", 0, 0.4424, 1.0002], ["O", "4a", 0, 0.0483, 0.5291], ["O", "4a", 0, 0.1502, 0.0048], ["O", "4a", 0, 0.2874, 0.6859], ["O", "4a", 0, 0.3003, 0.2142], ["O", "4a", 0, 0.3917, 0.7919], ["O", "4a", 0, 0.4069, 0.3006], ["O", "4a", 0, 0.4933, 0.759]], "relaxed_in": "PBE0", "starting_structure": "a measured one from the Crystallography Open Database", "before_relaxation": {"space_group": "Cmc2_1", "cell": {"a": 3.933, "b": 26.726, "c": 5.683}, "sites": [["Sr", "4a", 0, 0.0516, 0], ["Sr", "4a", 0, 0.2059, 0.437], ["Nb", "4a", 0, 0.3381, 0.4685], ["Nb", "4a", 0, 0.4423, 0.9971], ["O", "4a", 0, 0.05, 0.5283], ["O", "4a", 0, 0.15, 0.0103], ["O", "4a", 0, 0.287, 0.6873], ["O", "4a", 0, 0.299, 0.2033], ["O", "4a", 0, 0.387, 0.8023], ["O", "4a", 0, 0.408, 0.2983], ["O", "4a", 0, 0.493, 0.7493]]}}, "values": {"volume_Å3_per_atom": 13.86, "density_g_per_cm3": 5.15, "formation_energy_eV_per_atom": -3.055, "band_gap_eV": 5.0, "least_direct_gap_eV": 5.18, "magnetic_order": "none"}, "measured": ["Measured at an unlisted temperature: a = 3.933 Å, b = 26.726 Å and c = 5.683 Å (Ishizawa et al., Acta Crystallographica B 31, 1912, 1975; COD 2106522). The relaxed volume is 2.1% larger. In the measured cell, the relaxed fractional coordinates put every atom within 0.15 Å of its measured place."], "notes_on_the_results": {"notes": ["Relaxed Sr₂Nb₂O₇: space group Cmc2_1, 22 atoms in the primitive cell, 13.86 Å³ per atom, 5.15 g/cm³", "Neighbours: Sr1 has 12 O at 2.54 to 3.03 Å [SrO₁₂ cuboctahedron]. Sr2 has 7 O at 2.46 to 2.97 Å [2 more O at 3.48 Å]. Nb1 has 6 O at 1.81 to 2.32 Å [NbO₆ octahedron, uneven bonds, angles 81 to 99°]. Nb2 has 6 O (5 at 1.81 to 1.99 and 1 at 2.28 Å) [NbO₆ octahedron, uneven bonds, angles 79 to 102°]. O1 has 2 Nb at 1.99 Å (163° apart) and 3 Sr (2 at 2.70 and 1 at 3.03 Å). O2 has 2 Nb at 2.00 Å (160° apart) and 2 Sr at 2.67 and 2.97 Å. O3 and O4 have 1 Nb at 1.81 to 1.86 Å and 3 Sr at 2.46 to 2.77 Å. O5 has 2 Nb at 1.81 and 2.32 Å (169° apart) and 2 Sr at 3.01 Å. O6 has 2 Nb at 1.97 and 2.07 Å (147° apart) and 2 Sr at 2.54 Å. O7 has 2 Nb at 1.95 and 2.28 Å (175° apart) and 4 Sr (2 at 2.74 and 2 at 2.87 Å). The shortest Sr–Nb distance is 3.48 Å, Nb–Nb 3.88 Å and Sr–Sr 3.94 Å.", "Formation energy: −3.055 eV per atom, from fcc Sr (space group Fm-3m), bcc Nb (space group Im-3m) and O₂ molecules.", "Magnetism: no moments.", "r²SCAN had relaxed the crystal to 13.88 Å³ per atom.", "Band gap (PBE0): 5.00 eV, indirect, from the zone-boundary point k = (0.5, 0.5, 0) to Γ. The least direct gap is 5.18 eV, at Γ. On this structure r²SCAN's gap is 3.25 eV, and its least direct gap is 3.41 eV. Here k is in the reciprocal axes of the conventional cell."]}, "run_times": {"this_calculation": ["r²SCAN single point, 3 runs (22 atoms): from 13 s (15 k-points) to 28 s (160 k-points) on 4 vCPUs (AMD EPYC), summing to 59 s.", "r²SCAN single point (22 atoms, 160 k-points): 9 s on 16 vCPUs (AMD EPYC).", "r²SCAN relaxation (22 atoms, 40 k-points, 8 steps): 25 s on 4 vCPUs (AMD EPYC 9R45).", "PBE0 relaxation (22 atoms, 15 k-points, 9 steps): 64 s on 16 vCPUs (AMD EPYC).", "r²SCAN single point with band energies (22 atoms, 40 k-points, bands at 62 k-points): 16 s on 16 vCPUs (AMD EPYC).", "r²SCAN single point with band energies (22 atoms, 40 k-points, bands at 9 k-points): 13 s on 4 vCPUs (AMD EPYC).", "PBE0 single point with band energies (22 atoms, 36 k-points, bands at 1 k-point): 33 s on 16 vCPUs (AMD EPYC).", "Together these used 39 vCPU-minutes."]}}